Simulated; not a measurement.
{"formula": "NaZn(BH4)3", "space_group": "P2_1/c", "property": "elastic stiffness", "method": {"name": "r²SCAN, from the stresses under strains of about 1% with the atoms relaxed, at 0 K", "program": "dft", "known_error": "In our tests of r²SCAN on semiconductors and insulators without moments, the bulk modulus was typically 6% from the measured one (167 crystals), and the shear modulus 4%, mostly too high (57)."}, "notes": ["The constants are the independent ones, in Voigt's notation, with x along a and y in the plane of a and b.", "The remaining notes are on the crystal's structure and ground state.", "The gap in r²SCAN is typically 20 to 30% too narrow, by our tests."], "caution": "Some of these results are doubtful; see the notes after them.", "values": {"bulk_modulus_GPa": null, "shear_modulus_GPa": null, "young_modulus_GPa": null, "poisson_ratio": null, "elastically_stable": null, "elastic_constants_GPa": {"C11": 17.9, "C12": 6.2, "C13": 7.7, "C22": 18.3, "C23": 4.7, "C33": 23.3, "C44": 2.7, "C55": 6.6, "C66": 1.6, "C15": 0.2, "C25": -0.8, "C35": -3.9, "C46": 1.8}, "density_g_per_cm3": 1.36}, "structure": {"cell": {"a": 9.332, "b": 4.395, "c": 16.12, "beta": 101.73}, "sites": [["Na", "4e", 0.202, 0.1287, 0.3474], ["Zn", "4e", 0.2673, 0.744, 0.5974], ["B", "4e", 0.1536, -0.2956, 0.2045], ["B", "4e", 0.1755, 0.6239, 0.4638], ["B", "4e", 0.499, 0.8559, 0.6253], ["H", "4e", -0.0374, 0.2877, 0.2823], ["H", "4e", 0.2125, 0.5547, 0.6868], ["H", "4e", 0.0588, -0.0238, 0.9295], ["H", "4e", 0.2346, 0.5907, 0.2643], ["H", "4e", 0.13, -0.0221, 0.6446], ["H", "4e", 0.1517, 0.8787, 0.4916], ["H", "4e", 0.2673, 0.6456, 0.4211], ["H", "4e", 0.2241, 0.0622, 0.0216], ["H", "4e", 0.3989, 0.4509, 0.1038], ["H", "4e", 0.4359, 0.0641, 0.306], ["H", "4e", 0.4366, 0.1522, 0.4322], ["H", "4e", 0.4536, -0.0935, 0.1341]], "relaxed_in": "r²SCAN", "starting_structure": "a calculated one from the Materials Project"}, "ground_state": {"method": "r²SCAN", "program": "dft", "energy_above_hull_meV_per_atom": 15, "magnetic_order": "none"}, "notes_on_the_results": {"notes": ["Hill's mean would give a bulk modulus of 10.6 GPa and a shear modulus of 2.9 GPa. Those may be far off, and don't count as results, since a strain in the proportions ε₄ = −0.8, ε₆ = 1 costs too little to tell whether the crystal is mechanically stable.", "The remaining notes are on the crystal's structure and ground state.", "The crystal's relaxation moved far from the starting structure."]}, "run_times": {"this_property": ["r²SCAN relaxation in a fixed cell for the elastic constants, 9 runs (68 atoms, 36 k-points): from 20 s (4 steps) to 39 s (6 steps) on 16 vCPUs (AMD EPYC), summing to 4.8 min."]}}